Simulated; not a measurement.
{"formula": "V2FeNiIr2Al2", "space_group": "P-4m2", "property": "magnetic moments under pressure", "method": {"name": "r²SCAN, from cells of slightly less and more volume with the shape and atoms relaxed, at 0 K", "program": "dft", "known_error": "In our tests of r²SCAN on three strongly magnetic metals, the net moment's fall with pressure was within 12% of the measured one in two of them, but three times too small in YFe₂, and in 29 crystals whose d ln m/d ln V was 1 or more, another meta-GGA found no magnetic order in half, and typically differed by a factor of two in the rest."}, "notes": ["The values leave out spin–orbit coupling.", "The remaining notes are on the crystal's structure and ground state.", "r²SCAN puts the magnetic metals Cr, Fe and Co too low in energy beside many of their compounds, so one that has been made can seem unstable, most of all where that element is among its competing phases.", "r²SCAN can give a metal moments that are too large, or that the real one lacks, and can choose the wrong order."], "caution": "The crystal's structure or ground state is in some doubt; see the notes after the results.", "structure": {"cell": {"a": 4.155, "c": 6.032}, "sites": [["V", "2g", 0, 0.5, 0.2406], ["Fe", "1a", 0, 0, 0], ["Ni", "1c", 0.5, 0.5, 0.5], ["Ir", "1b", 0.5, 0.5, 0], ["Ir", "1d", 0, 0, 0.5], ["Al", "2g", 0, 0.5, 0.7451]], "relaxed_in": "r²SCAN", "starting_structure": "a calculated one from the Open Quantum Materials Database"}, "values": {"log_moment_slope_with_log_volume": 1.58, "hydrostatic_bulk_modulus_GPa": 215}, "ground_state": {"method": "r²SCAN", "program": "dft", "energy_above_hull_meV_per_atom": 72, "magnetic_order": "ferrimagnetic"}, "notes_on_the_results": {"notes": ["With 2% less and more volume (steps of 0.02 in ln V), and the shape and atoms relaxed, in the same magnetic order, the pressure changes by +4.49 and −4.12 GPa, which is a bulk modulus of 215 GPa. Each 1% of volume changes a by 0.30% and c by 0.40%.", "The integral of the spin density's size, which is 0.59 μB per atom, changes by −3.27% when squeezed and by +3.06% when stretched, so d ln m/d ln V is 1.58. The net moment changes by −0.033 and +0.024 μB per formula unit.", "The remaining notes are on the crystal's structure and ground state.", "In its magnetic order, a distortion shifts atoms by up to 0.01 Å, which is averaged out in the structure that is given."]}, "run_times": {"this_property": ["r²SCAN relaxation in a fixed cell, 7 runs (16 atoms, 400 k-points, spin-polarised): from 26 s to 76 s (both of those: 2 steps) on 16 vCPUs, summing to 5.1 min."]}}